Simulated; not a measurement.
{"title": "The resistivity that dilute N adds to Al3Li", "method": "Plane-wave PAW DFT in our DFT code, at 570 eV with a Fermi–Dirac smearing of 0.1 eV. In a small cell of 64 sites, r²SCAN relaxed each defect from one or more shaken starts with no symmetry, and the lowest end was searched for lower electronic and magnetic states in each functional but LAK, which is run without spin, and only where r²SCAN finds no moment. A moment that gains under 0.01 eV is dropped. That form, and up to two within 0.2 eV of it, were then relaxed with their symmetry held in a large cell of 216 sites at the crystal's own lattice, which chose between them. The resistivity is that of a lone defect in the infinite metal, to all orders in the large cell's self-consistent potential (on 3×3×3 k-points), and is averaged over its equivalent sites and orientations. One at.% is one defect for each 100 of the crystal's atoms. PBEsol, RPBE and LAK take the same structure, scaled to their own volume of the crystal. It's the cold, dilute limit, with no phonons, clusters or Kondo effect, and with no spin–orbit coupling unless that is named.", "our tests": "In our r²SCAN tests on about ten symmetric defects in six good metals, a denser mesh or a smearing of 0.04 eV changed the resistivity by at most 2%, and a cell of half the size by at most 4% (or 5% for one very weak scatterer). On 28 impurities' places, about twice as many fresh starts of the same kinds found nothing lower by more than about 0.01 eV, but other kinds of start often did. The functionals' spread is no bound on the error. Every guest between the sites also had a separate search, which began with it in a host atom's place. That found a lower form for about one in twelve, all in compounds, and their records give that form or tell of it. About half of all the guests between the sites also had a wider search in VASP, which led to a form lower than ours for about 4% of them, so some of the rest probably have one too. Where H, B, C, N, O, F, P, S, Cl or Ar stands for a host atom, it was also searched from farther off that site. That found a lower form or pair at about one site in five, as their records say. Other guests had that search only in a few roomy hosts. About 600 of the searched sites also had a wider search in VASP, which led to a still lower form or pair at about 4% of them, so some of the rest probably have one too.", "lab check": "This method passed its lab check on elemental metals. The main method differed from the measured residual resistivities of 67 solutes and vacancies, in 12 elemental metals, by 30% on average, where our limit for passing is 35%. The 6 vacancies were off by a factor of 1.6 on average (5 too high), and the 12 solutes in cobalt by a factor of 1.6 on average (11 too low). The worst was a magnetic solute, too low by a factor of 4.9 in r²SCAN, but within a quarter in three other functionals. The main method differed from 6 less certain values, among them Ru's only two, by a factor of 2.3 on average. We found no measurement for Rh, Ir or a compound.", "host": {"formula": "Al3Li", "structure": "L12", "space group": "Pm-3m (221)", "a, b and c in r²SCAN, Å": [4.001, 4.001, 4.001]}, "defects": [{"defect": "N between the sites", "the added resistivity in the dilute limit, in µΩ·cm per at.%, as a mean over directions": {"r²SCAN": 9.45, "PBEsol": 9.03, "RPBE": 8.98, "LAK": 9.79}, "the methods' range, as % of their mean": 9, "that resistivity from the small cell, in r²SCAN": {"relaxed": 9.51}, "the relaxed defect, in r²SCAN": {"nearest atoms' distances from it, Å (and those of their sites in the perfect crystal)": ["4 Al at 1.97 (2.00)", "2 Li at 2.03 (2.00)"], "largest move of a host atom, Å": 0.06, "swelling of the crystal at a fixed number of sites, Å³, from the stress": 2.4, "Bader charge, e": -2.75, "host atoms' median Bader charges, e": {"Li": 0.85, "Al": -0.28}}, "search": {"starts": 5, "of which ended in this form": 2, "next lowest ends, in r²SCAN": [{"eV higher, in the small cell": 0.47, "nearest atoms": {"Al": 3, "Li": 1}, "shortest distance, Å": 1.82}, {"eV higher, in the small cell": 0.87, "nearest atoms": {"Al": 4}, "shortest distance, Å": 1.82}]}, "doubts": ["Some of these results are doubtful; see the notes after them."], "notes_on_the_results": {"doubts": ["Its r²SCAN energy of formation is about 0.3 eV higher than in the small cell, and so may not have converged."]}}, {"defect": "N beside a vacancy on the Li site", "the added resistivity in the dilute limit, in µΩ·cm per at.%, as a mean over directions": {"r²SCAN": 9.77, "PBEsol": 9.34, "RPBE": 9.29, "LAK": 10.1}, "the methods' range, as % of their mean": 8, "that resistivity from the small cell, in r²SCAN": {"relaxed": 9.81, "with the host's atoms left on their sites": 10.0}, "the relaxed defect, in r²SCAN": {"nearest atoms' distances from it, Å (and those of their sites in the perfect crystal)": ["4 Al at 1.94 (2.00)", "1 Li at 2.00 (1.94)"], "largest move of a host atom, Å": 0.08, "distance from the site's middle, Å": 2.06, "swelling of the crystal at a fixed number of sites, Å³, from the stress": -2.7, "Bader charge, e": -2.71, "host atoms' median Bader charges, e": {"Li": 0.85, "Al": -0.28}}, "search": {"starts": 6, "of which ended in this form": 2, "next lowest ends, in r²SCAN": [{"eV higher, in the small cell": 0.35, "nearest atoms": {"Al": 4}, "shortest distance, Å": 1.86}, {"eV higher, in the small cell": 0.4, "nearest atoms": {"Al": 4}, "shortest distance, Å": 1.84}]}, "doubts": ["Some of these results are doubtful; see the notes after them."], "notes_on_the_results": {"doubts": ["Its r²SCAN energy of formation is about 0.3 eV higher than in the small cell, and so may not have converged."]}}, {"defect": "N begun on the Al site, with a host atom displaced", "the added resistivity in the dilute limit, in µΩ·cm per at.%, as a mean over directions": {"r²SCAN": 12.7, "PBEsol": 12.0, "RPBE": 12.0, "LAK": 13.2}, "the methods' range, as % of their mean": 10, "that resistivity from the small cell, in r²SCAN": {"relaxed": 12.7, "with the host's atoms left on their sites": 14.0}, "the relaxed defect, in r²SCAN": {"nearest atoms' distances from it, Å (and those of their sites in the perfect crystal)": ["1 Al at 1.92 (1.90)", "2 Al at 1.92 (2.00)", "1 Li at 2.01 (2.00)", "1 Li at 2.01 (2.01)", "1 Li at 2.06 (4.56)"], "largest move of a host atom, Å": 2.82, "distance from the site's middle, Å": 2.1, "swelling of the crystal at a fixed number of sites, Å³, from the stress": -1.7, "Bader charge, e": -2.62, "host atoms' median Bader charges, e": {"Li": 0.85, "Al": -0.28}}, "search": {"starts": 6, "of which ended in this form": 2, "next lowest ends, in r²SCAN": [{"eV higher, in the large cell": 0.01, "nearest atoms": {"Al": 3, "Li": 2}, "shortest distance, Å": 1.88}, {"eV higher, in the small cell": 0.65, "nearest atoms": {"Al": 3, "Li": 1}, "shortest distance, Å": 1.81}, {"eV higher, in the small cell": 1.18, "nearest atoms": {"Li": 1, "Al": 4}, "shortest distance, Å": 1.93}]}, "doubts": ["Some of these results are doubtful; see the notes after them."], "notes_on_the_results": {"doubts": ["A host atom has moved 2.82 Å from its site, so the name says only how the defect began, and the method is less reliable for it.", "Its r²SCAN energy of formation is about 0.4 eV higher than in the small cell, and so may not have converged.", "Another form lies within 0.04 eV, and may be the real one."]}}], "where it sits": {"about": "Each place's energy over the lowest one's, in eV, with any host atom that it replaces returned to the crystal. Vibrations are left out, and this doesn't say how much dissolves. The energies depend on the host's chemical potentials, and are given at the two outer bounds, where one of its own point defects costs nothing. A compound that forms a second phase first can stop an eV or more short of either. A functional is left out if those defects lack it, or if in it they would form by themselves. A place that is lowest at both bounds is lowest at any composition, and otherwise these don't settle it.", "at the bound that is rich in Al": {"between the sites": {"r²SCAN": 0.0, "PBEsol": 0.0, "RPBE": 0.0}, "beside a vacancy on the Li site": {"r²SCAN": 0.55, "PBEsol": 0.63, "RPBE": 0.51}, "begun on the Al site, with a host atom displaced": {"r²SCAN": 0.76, "PBEsol": 0.83, "RPBE": 0.7}}, "at the bound that is rich in Li": {"between the sites": {"r²SCAN": 0.0, "PBEsol": 0.0, "RPBE": 0.0}, "beside a vacancy on the Li site": {"r²SCAN": 0.92, "PBEsol": 0.97, "RPBE": 0.84}, "begun on the Al site, with a host atom displaced": {"r²SCAN": 0.63, "PBEsol": 0.72, "RPBE": 0.59}}, "halfway between those": {"between the sites": {"r²SCAN": 0.0, "PBEsol": 0.0, "RPBE": 0.0}, "beside a vacancy on the Li site": {"r²SCAN": 0.74, "PBEsol": 0.8, "RPBE": 0.67}, "begun on the Al site, with a host atom displaced": {"r²SCAN": 0.69, "PBEsol": 0.77, "RPBE": 0.64}}}, "series": ["The resistivity of N between the sites in conductors for wiring", "The resistivity of foreign atoms between the sites of Al3Li", "The resistivity of N in place of an atom in conductors for wiring", "The resistivity of foreign atoms on the Li site of Al3Li", "The resistivity of foreign atoms on the Al site of Al3Li"], "structures, in r²SCAN": {"crystal": {"primitive vectors, Å": [[4.001, 0.0, 0.0], [0.0, 4.001, 0.0], [0.0, 0.0, 4.001]], "atoms, Å": ["Li 0 0 0", "Al 2.0005 2.0005 0", "Al 2.0005 0 2.0005", "Al 0 2.0005 2.0005"], "supercell, in primitive vectors": [[3, 0, 3], [0, 3, 3], [-3, 0, 3]]}, "N between the sites": {"place in the crystal, Å": [0.0, 0.0, 2.0], "nearest atoms, from there": ["N 0 0 0", "Al 1.971 0 0", "Al 0 1.971 0", "Al 0 -1.971 0", "Al -1.971 0 0", "Li 0 0 -2.034", "Li 0 0 2.034", "Al -2.036 2.036 2.025", "Al -2.036 -2.036 -2.025", "Al -2.036 -2.036 2.025", "Al 2.036 2.036 -2.025", "Al 2.036 2.036 2.025", "Al 2.036 -2.036 -2.025", "Al 2.036 -2.036 2.025", "Al -2.036 2.036 -2.025", "Li 3.982 0 -1.997", "Li -3.982 0 1.997", "Li 0 3.982 1.997", "Li 0 3.982 -1.997", "Li 0 -3.982 -1.997", "Li 0 -3.982 1.997", "Li 3.982 0 1.997", "Li -3.982 0 -1.997"]}, "N beside a vacancy on the Li site": {"place in the crystal, Å": [0.0, 0.0, 0.0], "nearest atoms, from there": ["N 0 -2.058 0", "Al -1.938 -1.945 0", "Al 0 -1.945 -1.938", "Al 1.938 -1.945 0", "Al 0 -1.945 1.938", "Al 1.971 1.957 0", "Al 0 1.957 1.971", "Al 0 1.957 -1.971", "Al -1.971 1.957 0", "Al 2.025 0.028 2.025", "Al 2.025 0.028 -2.025", "Al -2.025 0.028 -2.025", "Al -2.025 0.028 2.025", "Li 3.983 0.001 0", "Li 0 0.001 3.983", "Li 0 0.001 -3.983", "Li -3.983 0.001 0", "Li 0 3.984 0", "Li 0 -4.058 0", "Al 3.984 -1.996 -2.001", "Al -3.984 -1.996 2.001", "Al -2.001 -1.996 3.984", "Al 2.001 -1.996 -3.984", "Al 2.001 -1.996 3.984", "Al 3.984 -1.996 2.001", "Al -2.001 -1.996 -3.984", "Al -3.984 -1.996 -2.001"]}, "N begun on the Al site, with a host atom displaced": {"place in the crystal, Å": [2.0, 2.0, 0.0], "nearest atoms, from there": ["Li -0.057 -0.049 0", "N -0.007 -2.103 0", "Al -0.007 -1.96 1.916", "Al -0.007 -1.96 -1.916", "Li 1.985 1.986 0", "Li 2.003 -1.974 0", "Li -2.017 -1.985 0", "Al -0.022 1.993 -2.01", "Al -0.022 1.993 2.01", "Al 2.032 0.054 -2.068", "Al 2.032 0.054 2.068", "Al -2.047 0.068 2.059", "Al -2.047 0.068 -2.059", "Al -3.929 0.05 0", "Al -0.035 3.936 0", "Al 3.979 0.01 0", "Al -0.003 -0.001 3.988", "Al -0.003 -0.001 -3.988", "Al -0.001 -4.021 0", "Li 1.986 -1.998 -3.975", "Al -2.001 3.975 -1.982", "Al -2.001 3.975 1.982", "Li 1.986 -1.998 3.975", "Li -1.991 -1.996 3.976", "Li -1.991 -1.996 -3.976", "Al -3.989 2.015 -1.989", "Al -3.989 2.015 1.989"]}}, "run_times": ["r²SCAN relaxation of the perfect crystal in our DFT code (4 atoms): 8 s on 8 vCPUs (AMD EPYC).", "r²SCAN relaxations from several starts, without symmetry, in our DFT code, 3 runs (64 to 65 atoms): 507 to 858 s each on 16 vCPUs (AMD EPYC, Intel Xeon, Intel Xeon 6975P-C).", "r²SCAN search for lower electronic states in our DFT code, 3 runs (64 to 65 atoms): 88 to 216 s each on 16 vCPUs (AMD EPYC, AMD EPYC 9755).", "PBEsol stresses of the perfect crystal, for its volume, in our DFT code (4 atoms): 7 s on 8 vCPUs (Intel Xeon).", "PBEsol search for lower electronic states in our DFT code, 3 runs (64 to 65 atoms): 55 to 151 s each on 16 vCPUs (AMD EPYC, Intel Xeon, Intel Xeon 6975P-C).", "RPBE stresses of the perfect crystal, for its volume, in our DFT code (4 atoms): 6 s on 8 vCPUs (Intel Xeon).", "RPBE search for lower electronic states in our DFT code, 3 runs (64 to 65 atoms): 33 to 104 s each on 16 vCPUs (AMD EPYC 9R45, Intel Xeon, Intel Xeon 6975P-C).", "r²SCAN relaxation in our DFT code, 4 runs (216 to 217 atoms): 127 to 327 s each on 16 vCPUs (Intel Xeon, Intel Xeon 6975P-C, Intel Xeon Platinum 8488C).", "r²SCAN residual resistivity in our DFT code, 8 runs (64 to 217 atoms): 43 to 773 s each on 16 vCPUs (Intel Xeon, Intel Xeon 6975P-C, Intel Xeon Platinum 8488C).", "PBEsol residual resistivity in our DFT code, 3 runs (216 to 217 atoms): 226 to 358 s each on 16 vCPUs (Intel Xeon 6975P-C, Intel Xeon Platinum 8488C).", "RPBE residual resistivity in our DFT code, 3 runs (216 to 217 atoms): 183 to 230 s each on 16 vCPUs (AMD EPYC 9R45, Intel Xeon 6975P-C).", "LAK stresses of the perfect crystal, for its volume, in our DFT code (4 atoms): 9 s on 8 vCPUs (Intel Xeon).", "LAK residual resistivity in our DFT code, 3 runs (216 to 217 atoms): 274 to 546 s each on 16 vCPUs (Intel Xeon 6975P-C, Intel Xeon Platinum 8488C).", "r²SCAN single point on the perfect supercell in our DFT code, 2 runs (64 to 216 atoms): 6 to 24 s each on 16 vCPUs (AMD EPYC, Intel Xeon).", "PBEsol single point on the perfect supercell in our DFT code (216 atoms): 15 s on 16 vCPUs (Intel Xeon).", "RPBE single point on the perfect supercell in our DFT code (216 atoms): 13 s on 16 vCPUs (Intel Xeon).", "r²SCAN stresses of the perfect crystal, for its volume, in our DFT code (4 atoms): 8 s on 8 vCPUs (Intel Xeon)."]}